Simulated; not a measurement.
{"formula": "ScPtGaGe", "space_group": "C2/m", "property": "relaxed structure and formation energy", "method": {"name": "r²SCAN", "program": "dft", "known_error": "On alloys and other crystals with few anions or none in our tests, it missed measured formation enthalpies by 0.05 eV per atom and volumes by 1.5% on average. Its competing phases and elements may have used any of our builds. Put on one zero, their energies agreed within 0.13 meV per atom in nine of ten, but about one magnetic run in fifty ended in another state."}, "notes": ["A learned potential took the relaxation's first steps, and DFT finished it. No distortion of lower symmetry was looked for, except any that an order of spins or orbitals brings, so the crystal may be unstable against one.", "The values with spin–orbit coupling rest on a further run, with no atom moved. All the others leave it out.", "The hull is built from a list of measured and predicted phases of these elements, in the same method. Most of those were relaxed by a learned potential and then loosely by DFT, which in a few left the potential's cell as it was.", "In our tests the cohesive energies of 22 transition metals missed by 0.4 eV per atom on average, and a compound carries its elements' errors in proportion.", "The states at the Fermi level are averaged over about 0.1 eV.", "The formation energy is relative to hcp Sc (ferromagnetic in r²SCAN, unlike the real metal; the moments lower that metal by about 40 meV per Sc atom), fcc Pt, α-Ga and diamond Ge.", "Our list of phases has no other structure of this formula, so none was compared."], "structure": {"cell": {"a": 9.857, "b": 4.218, "c": 6.524, "beta": 91.42}, "sites": [["Sc", "4i", 0.0832, 0, 0.2476], ["Pt", "4i", 0.201, 0, 0.7412], ["Ga", "4i", 0.372, 0, 0.0447], ["Ge", "4i", 0.3755, 0, 0.4552]], "relaxed_in": "r²SCAN", "before_relaxation": {"source": "a calculated one from the Open Quantum Materials Database", "space_group": "C2/m", "cell": {"a": 9.947, "b": 4.245, "c": 6.58, "beta": 91.39}, "sites": [["Sc", "4i", 0.0827, 0, 0.2484], ["Pt", "4i", 0.2001, 0, 0.7415], ["Ga", "4i", 0.3718, 0, 0.0438], ["Ge", "4i", 0.3748, 0, 0.456]]}}, "values": {"formation_energy_eV_per_atom": -0.84, "energy_above_hull_meV_per_atom": 68, "cohesive_energy_eV_per_atom": 4.95, "band_gap_eV": 0.0, "states_at_fermi_level_per_eV_per_atom": 0.4, "unenhanced_sommerfeld_coefficient_mJ_per_K2_per_mol_of_atoms": 0.95, "density_g_per_cm3": 9.37, "volume_Å3_per_atom": 16.95, "magnetic_order": "none", "formation_energy_with_spin_orbit_eV_per_atom": -0.831, "band_gap_with_spin_orbit_eV": 0.0, "states_at_fermi_level_with_spin_orbit_per_eV_per_atom": 0.41, "dimensions_of_bonding": 3, "is_polar": false, "nearest_neighbours_Å": {"Ge–Ge": 2.51, "Pt–Ga": 2.57, "Sc–Pt": 2.8}, "neighbours": {"Sc": "3 Pt (1 at 2.80 and 2 at 3.00 Å), 5 Ga (2 at 2.88, 1 at 3.17 and 2 at 3.22 Å), 5 Ge (2 at 2.89, 1 at 3.15 and 2 at 3.26 Å) and 1 Sc at 3.59 Å [2 more Pt at 3.40 to 3.53 Å]", "Pt": "3 Ga (1 at 2.57 and 2 at 2.64 Å), 3 Ge at 2.57 Å and 3 Sc (1 at 2.80 and 2 at 3.00 Å)", "Ga": "3 Pt (1 at 2.57 and 2 at 2.64 Å), 1 Ga at 2.60 Å, 1 Ge at 2.68 Å and 5 Sc (2 at 2.88, 1 at 3.17 and 2 at 3.22 Å)", "Ge": "1 Ge at 2.51 Å, 3 Pt at 2.57 Å, 1 Ga at 2.68 Å and 5 Sc (2 at 2.89, 1 at 3.15 and 2 at 3.26 Å)"}, "shortest_distances_of_other_pairs_Å": {"Pt–Pt": 3.93}, "lowest_mixture_of_other_formulas": [{"formula": "ScPtGa2", "space_group": "Cmcm", "share_of_atoms": 0.5, "formation_energy_eV_per_atom": -0.954, "structure_is_by_analogy": true}, {"formula": "ScPtGe", "space_group": "Pnma", "share_of_atoms": 0.375, "formation_energy_eV_per_atom": -1.149, "structure_is_from": "the Materials Project"}, {"formula": "Ge", "share_of_atoms": 0.125}], "energy_above_that_mixture_meV_per_atom": 68}, "notes_on_the_results": {"notes": ["No lower state came from starting with parallel or opposed spins."]}, "run_times": {"relaxation_and_ground_state": ["The learned potential PET-MAD, first guess at the structure, which DFT may not use (8 atoms): 11 s on 4 vCPUs (AMD EPYC).", "r²SCAN single point, 8 runs (8 atoms): from 11 s (240 k-points, light settings) to 30 s (240 k-points, spin-polarised, light settings) on 4 vCPUs (AMD EPYC), summing to 2.4 min.", "r²SCAN single point, 5 runs: from 10 s (8 atoms, 648 k-points) to 24 s (16 atoms, 144 k-points, spin-polarised, light settings) on 16 vCPUs (AMD EPYC), summing to 77 s.", "r²SCAN relaxation, 2 runs (8 atoms): 12 s (288 k-points, 6 steps) and 19 s (648 k-points, 5 steps) on 16 vCPUs (AMD EPYC).", "r²SCAN single point with band energies (8 atoms, 320 k-points, bands at 424 k-points): 11 s on 16 vCPUs (AMD EPYC).", "r²SCAN single point with density of states (8 atoms, 162 k-points, 1,296-point k-mesh for the density of states): 10 s on 16 vCPUs (AMD EPYC).", "r²SCAN+SOC single point with density of states (8 atoms, 162 k-points, 1,296-point k-mesh for the density of states): 38 s on 16 vCPUs (AMD EPYC).", "Together these used 55 vCPU-minutes."]}}